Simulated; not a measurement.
{"formula": "FrCr5S8", "space_group": "C2/m", "property": "refractive index and optical absorption", "method": {"name": "r²SCAN by independent particles, moved to HSE06's gap, without excitons, local fields, phonons or spin–orbit coupling", "program": "dft", "known_error": "We have no test on magnets, and in our tests on 54 other crystals with direct gaps over 1.2 eV, it missed the refractive index measured below the gap by 3% on average."}, "notes": ["In a magnet one shift for all transitions is crude, and those within an ion's own shell, which colour many such crystals, are missing.", "HSE06 can open a false gap in a magnetic chalcogenide, pnictide or intermetallic compound of V, Cr, Fe, Co or Ni that is really a metal, or make a real gap far too wide: in one of our tests three times the measured one.", "The onsets share the error of HSE06's gap. In our tests on 44 magnetic insulators of 3d metals, HSE06 missed the measured gap, mostly an edge of absorption, by 0.7 eV on average, and was usually too wide.", "The remaining notes are on the crystal's structure and ground state.", "Nearly all the compounds of Fr from which the hull is built are copies of like elements' compounds, so a missing competing phase is likelier than usual.", "r²SCAN can choose the wrong magnetic order, or give one to a crystal that really has none."], "caution": "Some of these results are doubtful; see the notes after them.", "values": {"refractive_index_at_long_wavelengths": 2.85, "electronic_permittivity": 8.15, "refractive_index_at_589_nm": 3.37, "refractive_index_at_589_nm_by_polarisation": {"at 20° from a": 3.3, "at 35° from c": 3.34, "along b": 3.46}, "birefringence_at_long_wavelengths": 0.16, "birefringence_at_589_nm": 0.16, "abbe_number": null, "onset_of_direct_absorption_at_1_per_μm_eV": 2.21, "onset_above_band_gap_eV": 0.13, "onset_of_direct_absorption_at_10_per_μm_eV": 2.47, "direct_absorption_at_589_nm_per_μm": 0.39, "efficiency_of_an_ideal_solar_cell_0.5_μm_thick_by_direct_absorption_percent": 18.1}, "structure": {"cell": {"a": 18.101, "b": 3.53, "c": 8.863, "beta": 105.32}, "sites": [["Fr", "2a", 0, 0, 0], ["Cr", "2d", 0, 0.5, 0.5], ["Cr", "4i", 0.1622, 0, 0.4862], ["Cr", "4i", 0.2058, 0, 0.8327], ["S", "4i", 0.0763, 0, 0.6488], ["S", "4i", 0.2593, 0, 0.3399], ["S", "4i", 0.3264, 0, 0.0179], ["S", "4i", 0.4099, 0, 0.6569]], "relaxed_in": "r²SCAN", "starting_structure": "a guess, made by putting other elements into another crystal's structure, with its cell estimated from like compounds, by learned potentials and a fit to DFT's volumes"}, "ground_state": {"method": "r²SCAN", "program": "dft", "energy_above_hull_meV_per_atom": 0, "magnetic_order": "antiferromagnetic"}, "notes_on_the_results": {"notes": ["Every transition is moved up by 0.78 eV, which makes the least direct gap 2.08 eV, as in HSE06. That is also its band gap.", "The transition across r²SCAN's least direct gap is weak: its Kane energy 2|p|²/m is 0.08 eV, as a mean over polarisations. The first transition at that point whose mean Kane energy is 1 eV or more lies 0.70 eV higher.", "Some polarisation reaches 1 per μm at 2.10 eV, and at 2.30 eV all of them do, a spread of 0.20 eV. The first polarisation lies at 35° from a and the last along b, 90° apart.", "Up to 9 eV, the mean ε₂, smoothed by 0.1 eV, has peaks of 8.9 at 3.0 eV and 8.9 at 5.0 eV.", "Light of 589 nm lies above the direct gap, so the index there is the real part of a complex one, which we haven't tested and which can change fast with the wavelength. The mean index rises by 0.5772 from 656 to 486 nm, for an Abbe number of 4.1, which doesn't count, since the crystal absorbs at or near those wavelengths.", "Sunlight (AM1.5G) offers 12.9 mA/cm² above the band gap of 2.08 eV, of which a film 500 nm thick on a mirror, with no reflection at its front, absorbs 11.1. With only the radiative loss of a perfect absorber with that gap, a film's efficiency would be 18.1%.", "The remaining notes are on the crystal's structure and ground state.", "Without a U, the gap in r²SCAN of a compound with moments on an open d shell can be several times too narrow."]}, "run_times": {"this_property": ["HSE06 single point with band energies (28 atoms, 12 k-points, bands at 3 k-points, spin-polarised): 48 s on 32 vCPUs (Intel Xeon).", "r²SCAN single point with independent-particle optics, 2 runs (28 atoms, 75 k-points, spin-polarised): 75 s (1 k-point for the optics, 89 empty bands) and 44 min (156 empty bands, k·p interpolation between the k-points) on 16 vCPUs (Intel Xeon).", "Together these used 12 vCPU-hours."]}}